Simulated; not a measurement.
{"formula": "Pu2TeF4", "space_group": "R-3m", "property": "orbital make-up of the electronic states", "method": {"name": "r²SCAN+U (U = 1 eV on Pu), with Löwdin's projections of the states", "program": "dft", "known_error": "We haven't tested it with a U on an f shell, and without a U another choice of orbitals often changes a share by 10 to 60% of itself, and typically moves a centre by 0.1 eV, or by 0.3 for an early metal's d and 0.7 for a metal's p."}, "notes": ["The DFT code projects the states on free atoms' orbitals, made orthogonal by Löwdin's method, and our own script averages over energy, so counts and shares are approximate.", "A shell's centre is the mean energy of the middle 80% of its filled states, over all its element's atoms, and its marks are the means around their 10% and 90% points. Its count includes its share of the bonds, so a formally empty shell has one too.", "What a shell has below the lowest energy that is counted, as in the 2s bands of N, O and F, is left out, so its count can be short.", "Energies are from the valence-band top, and states are counted down to −12 eV, or −17 for Te 5s. A shell may have gaps between its marks, so its centre is a mean and needn't be a level. Weight in a distant band can pull a mark far out, and the centre too.", "The U lowers the filled states of the shell that it acts on and raises the empty ones, so these figures depend on its size.", "In reality the 5f states of Pu are much changed by spin–orbit coupling and by correlation, which are left out, so their figures are only a rough guide.", "The shares of the highest filled and the lowest empty state are means over any states that are degenerate with them. Those within 0.3 eV can differ, since a flatter band nearby can outweigh that state.", "The rest of the states lies in shells that aren't named, such as most elements' outer s, or in no orbital, as between the atoms. Most metals' empty p shells aren't projected on, so their neighbours' counts and shares take in part of that weight.", "The d shell of Pu is wide enough to take in part of the neighbours' states, so its weight in the filled states can be too high.", "These states are calculated without spin–orbit coupling, which would split Te 5p.", "The remaining notes are on the crystal's structure and ground state.", "r²SCAN+U can choose the wrong magnetic order, or give one to a crystal that really has none."], "caution": "The crystal's structure or ground state is in some doubt; see the notes after the results.", "structure": {"cell": {"a": 4.168, "c": 24.002}, "sites": [["Pu", "6c", 0, 0, 0.2386], ["Te", "3a", 0, 0, 0], ["F", "6c", 0, 0, 0.1398], ["F", "6c", 0, 0, 0.4364]], "relaxed_in": "r²SCAN+U (U = 1 eV on Pu)", "starting_structure": "a calculated one from the Alexandria database"}, "values": {"filled_shells": {"Pu 6d": {"electrons_per_atom": 1.3, "centre_eV": -5.45, "lower_mark_eV": -9.6, "upper_mark_eV": -1.2}, "Pu 5f": {"electrons_per_atom": 5.2, "centre_eV": -1.75, "lower_mark_eV": -3.1, "upper_mark_eV": -1.0}, "Te 5s": {"electrons_per_atom": 1.6, "centre_eV": -10.47, "lower_mark_eV": -10.8, "upper_mark_eV": -9.4}, "Te 5p": {"electrons_per_atom": 4.5, "centre_eV": -1.9, "lower_mark_eV": -2.9, "upper_mark_eV": -0.6}, "F 2p": {"electrons_per_atom": 5.5, "centre_eV": -6.39, "lower_mark_eV": -7.6, "upper_mark_eV": -5.4}}, "shares_within_0.3_eV_of_the_valence_band_top_percent": {"Te 5p": 68, "Pu 5f": 16, "Pu 6d": 12, "F 2p": 2, "the rest": 1}, "shares_within_0.3_eV_of_the_conduction_band_bottom_percent": {"Pu 5f": 94, "Pu 6d": 2, "F 2p": 2, "Te 5p": 1, "the rest": 1}, "shares_of_the_highest_filled_state_percent": {"Te 5p": 70, "Pu 5f": 15, "Pu 6d": 11, "F 2p": 3, "the rest": 1}, "shares_of_the_lowest_empty_state_percent": {"Pu 5f": 92, "Pu 6d": 3, "Te 5p": 2, "F 2p": 1, "the rest": 2}}, "ground_state": {"method": "r²SCAN+U", "program": "dft", "energy_above_hull_meV_per_atom": 8, "magnetic_order": "antiferromagnetic", "kind_of_order_is_decided_in_this_method": false}, "notes_on_the_results": {"notes": ["The remaining notes are on the crystal's structure and ground state.", "The ground state's moments on plutonium are the spins alone, without the orbital moments that spin–orbit coupling brings. The real moments on plutonium, and their order, may be quite different, or they may vanish.", "The magnetic order is undecided, since the lowest states are too close to rank with confidence.", "The gap depends on the order: in r²SCAN+U and on the same k-points, another state, with a net moment of 10.0 μB per formula unit, has a gap that is 0.38 eV narrower.", "The electrons with a U may settle in several states, and this is the lowest that a search found in this cell."]}, "run_times": {"this_property": ["r²SCAN+U single point with density of states (14 atoms, 8×8×8 k-mesh, 16×16×16 k-mesh for the density of states, spin-polarised): 87 s on 16 vCPUs (Intel Xeon)."]}}